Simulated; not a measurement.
{"formula": "KGaO2", "space_group": "Pbca", "property": "Bader charges", "method": {"name": "r²SCAN, with Bader's analysis of the density", "program": "our DFT code", "known_error": "In our tests on over 100 crystals, our DFT code's and VASP's mean charges of an element differed by 0.01 e in the median, and by about 0.3 e at most, in perchlorates, where our DFT code's match a calculation with all the electrons."}, "notes": ["A Bader charge is not an oxidation state: in a salt it's usually smaller, and in an alloy it also counts how the atoms share the space.", "Our own script averages the atoms' charges, and gives any maximum of the density on a bond between two like atoms of a non-metal or metalloid to those atoms.", "The remaining notes are on the crystal's structure and ground state.", "The gap in r²SCAN is typically 20 to 30% too narrow, by our tests."], "caution": "The crystal's structure or ground state is in some doubt; see the notes after the results.", "values": {"mean_charges_e": {"K": 0.84, "Ga": 1.91, "O": -1.37}, "mean_basin_volumes_Å3": {"K": 18.5, "Ga": 8.9, "O": 16.4}}, "structure": {"cell": {"a": 5.507, "b": 11.045, "c": 15.817}, "sites": [["K", "8c", 0.3016, 0.2341, 0.1834], ["K", "8c", 0.2571, 0.4831, 0.0613], ["Ga", "8c", 0.2848, 0.2368, 0.4355], ["Ga", "8c", 0.2631, 0.0088, 0.811], ["O", "8c", 0.0585, 0.0212, 0.2143], ["O", "8c", -0.0773, 0.8024, -0.0144], ["O", "8c", 0.1684, 0.6665, 0.8422], ["O", "8c", 0.1509, 0.092, 0.3992]], "relaxed_in": "r²SCAN", "starting_structure": "a calculated one from the Materials Project"}, "ground_state": {"method": "r²SCAN", "program": "our DFT code", "energy_above_hull_meV_per_atom": 0, "magnetic_order": "none"}, "notes_on_the_results": {"notes": ["The remaining notes are on the crystal's structure and ground state.", "The crystal's relaxation moved far from the starting structure."]}, "run_times": {"this_property": ["Our DFT code, r²SCAN single point with Bader charges (64 atoms, 48 k-points): 79 s on 16 vCPUs (Intel Xeon)."]}}